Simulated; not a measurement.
{"formula": "Sr3CaRh8", "space_group": "R3m", "property": "orbital make-up of the electronic states", "method": {"name": "r²SCAN, with Löwdin's projections of the states", "program": "our DFT code", "known_error": "In our tests on 61 crystals, our DFT code and VASP agreed within 0.05 eV on a centre and 1 point on a share nine times in ten, but another choice of orbitals often changes a share by 10 to 60% of itself, and typically moves a centre by 0.1 eV, or by 0.3 for an early metal's d and 0.7 for a metal's p."}, "notes": ["Our DFT code projects the states on free atoms' orbitals, made orthogonal by Löwdin's method, and our own script averages over energy, so counts and shares are approximate.", "A shell's centre is the mean energy of the middle 80% of its filled states, over all its element's atoms, and its marks are the means around their 10% and 90% points. Its count includes its share of the bonds, so a formally empty shell has one too.", "Energies are from the Fermi level, and states are counted down to −12 eV. A shell may have gaps between its marks, so its centre is a mean and needn't be a level. Weight in a distant band can pull a mark far out, and the centre too.", "Densities of states are of both spins, and are converged to about 5%, except beside narrow peaks and in dips. Those at the Fermi level are averaged over about 0.1 eV, so beside a steep edge they take in its tail.", "The rest of the states lies in shells that aren't named, such as most elements' outer s, or in no orbital, as between the atoms. Most metals' empty p shells aren't projected on, so their neighbours' counts and shares take in part of that weight.", "The empty d shells of Sr and Ca are projected on for the shares, and not for the counts.", "The d shells of Sr and Ca are wide enough to take in part of the neighbours' states, so their weight at the Fermi level can be too high."], "caution": "The crystal's structure or ground state is in some doubt; see the notes after the results.", "values": {"filled_shells": {"Rh 4d": {"electrons_per_atom": 8.5, "centre_eV": -2.04, "lower_mark_eV": -3.7, "upper_mark_eV": -0.5}}, "states_at_the_fermi_level_per_eV_per_atom": 0.75, "mean_states_per_eV_per_atom_in_ranges_from_the_fermi_level": {"−1.5 to 0 eV": 1.56, "−0.3 to 0 eV": 0.93, "0 to 0.3 eV": 0.82, "0 to 1.5 eV": 0.56}, "shares_at_the_fermi_level_percent": {"Rh 4d": 87, "Sr 4d": 5, "Ca 3d": 1, "the rest": 7}, "states_at_the_fermi_level_per_eV_per_atom_of_its_element": {"Sr 4d": 0.14, "Ca 3d": 0.1, "Rh 4d": 0.97}}, "structure": {"cell": {"a": 5.409, "c": 26.453}, "sites": [["Sr", "3a", 0, 0, 0], ["Sr", "3a", 0, 0, 0.1255], ["Sr", "3a", 0, 0, 0.5006], ["Ca", "3a", 0, 0, 0.6252], ["Rh", "3a", 0, 0, 0.3126], ["Rh", "3a", 0, 0, 0.8128], ["Rh", "9b", 0.1657, 0.8343, 0.8974], ["Rh", "9b", 0.1679, 0.8321, 0.3948]], "relaxed_in": "r²SCAN", "starting_structure": "a calculated one from the Alexandria database"}, "ground_state": {"method": "r²SCAN", "program": "our DFT code", "energy_above_hull_meV_per_atom": 10, "magnetic_order": "ferromagnetic", "kind_of_order_is_decided_in_this_method": false}, "notes_on_the_results": {"notes": ["Within 1.5 eV of the Fermi level the density of states, per eV and atom and averaged over about 0.1 eV, is highest (2.50) at −0.65 eV. Within 1.5 eV of the Fermi level it is lowest (0.35) at +0.85 eV.", "The remaining notes are on the crystal's structure and ground state.", "The magnetic order is undecided, since the lowest states are too close to rank with confidence. DFT often gives a metal weak moments that the real one lacks, so this one's may not be real.", "The ground state leaves out spin–orbit coupling, which is strong on Rh, and can change or remove the moments, and with them the order and any gap."]}, "run_times": {"this_property": ["Our DFT code, r²SCAN single point with density of states, 4 runs (12 atoms, 14×14×14 k-mesh for the density of states, spin-polarised): from 3.3 min (8×8×8 k-mesh) to 6.5 min (12×12×12 k-mesh) on 16 vCPUs (AMD EPYC), summing to 18 min.", "Of these, the runs added for the analysis of the shells (methods run: r²SCAN) used 2.6 vCPU-hours.", "Of these, the runs added for the analysis of the Fermi level (methods run: r²SCAN) used 2.2 vCPU-hours.", "A calculation may also rest on runs that weren't added for it."]}}